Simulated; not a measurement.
{"formula": "ScMg14Ag", "space_group": "P4/mmm", "property": "optical response and colour of a metal", "method": {"name": "r²SCAN", "program": "dft", "known_error": "In our tests on 21 metals, its reflectance near 633 nm missed the measured one by 4 percentage points in the median, but by 19 to 28 in copper, TiN and AuAl₂, and in an earlier test by 38 in VN."}, "notes": ["The spectrum is that of independent particles, without local fields or spin–orbit coupling. The free electrons' damping isn't calculated, but taken as 0.1 eV. The transitions between bands are smeared by 0.1 eV, and their lifetimes, which would smooth peaks and dips, are left out.", "A reflectance is a flat surface's at normal incidence, and the colour is that of its mirror reflection in daylight. They and ε are means over polarisations. The film is free-standing and has that mean ε, and the sunlight is AM1.5G. The sphere is far smaller than the wavelength, and a value for a range is a mean over photon energy.", "The lowest plasmon is taken as the first energy at which ε₁ rises through zero with an ε₂ under 2, or under 5 if that zero is sharp. The strongest peak of energy loss can lie far higher. Over 8 eV ε₁ often grazes zero, so the plasmon can be many eV wide, and another zero could have counted. Its energy hasn't been tested against measurement."], "caution": "The crystal's structure or ground state is in some doubt; see the notes after the results.", "values": {"unscreened_plasma_energy_of_free_electrons_eV": 4.19, "least_unscreened_plasma_energy_over_polarisations_eV": 4.1, "polarisation_of_plasmon_and_onset": "none, as they are those of the mean ε", "lowest_plasmon_eV": 11.0, "interband_onset_eV": null, "reflectance_percent": {"450 nm": 83, "550 nm": 83, "633 nm": 82, "650 nm": 83}, "permittivity_at_633_nm": {"ε1": -27, "ε2": 17}, "interband_ε2": {"0.5 eV": 184, "0.75 eV": 115, "1 eV": 68, "1.25 eV": 47, "1.5 eV": 32, "2 eV": 16, "3 eV": 5.0, "5 eV": 0.98}, "plasmonic_quality_−ε1/ε2_at_633_nm": 1.6, "colour_CIELAB": {"L*": 93, "a*": 0, "b*": 0, "C*": 0}, "sunlight_absorbed_by_an_opaque_piece_percent": 17, "daylight_through_a_10_nm_film_percent": 21, "width_of_hyperbolic_range_eV": 0.0, "absorption_of_a_small_sphere_in_water_um2_per_um3": {"400 to 700 nm": 8.5, "700 to 1350 nm": 2.0}, "mean_interband_ε2_from_800_to_2500_nm": 80}, "structure": {"cell": {"a": 7.167, "c": 6.83}, "sites": [["Sc", "1a", 0, 0, 0], ["Mg", "1b", 0, 0, 0.5], ["Mg", "1d", 0.5, 0.5, 0.5], ["Mg", "2e", 0, 0.5, 0.5], ["Mg", "2f", 0, 0.5, 0], ["Mg", "8r", 0.2596, 0.2596, 0.2408], ["Ag", "1c", 0.5, 0.5, 0]], "relaxed_in": "r²SCAN", "starting_structure": "a calculated one from the Alexandria database"}, "ground_state": {"method": "r²SCAN", "program": "dft", "energy_above_hull_meV_per_atom": 33, "magnetic_order": "none"}, "notes_on_the_results": {"notes": ["The free electrons' plasma energy is 4.19 eV (4.1 across c and 4.4 along c). With the transitions between bands, the lowest plasmon lies at 11.00 eV, where the mean ε₁ rises through zero and ε₂, with the free electrons' part, is 0.19.", "The mean ε₂ of the transitions between bands is already over 1 at 0.3 eV, the lowest energy that is looked at, so no onset is given. A clear window, in which it stays under 1 just above the plasmon, is looked for only where the plasmon lies under 5 eV.", "At 633 nm, depending on the polarisation, it reflects 84% across c and 80% along c, a contrast of 4 points.", "The absorption of a small sphere of it in water has no strong, clear peak between 0.5 and 5 eV, but rises to 407 μm² per μm³ by 5 eV. The sphere's plasmon needs ε₁ near −3.5 and a small ε₂.", "The remaining notes are on the crystal's structure and ground state.", "The crystal's relaxation moved far from the starting structure."]}, "run_times": {"this_property": ["r²SCAN single point with independent-particle optics (16 atoms, 180 k-points, 45-point k-mesh for the optics, 191 bands, k·p interpolation between the k-points): 2.4 min on 4 vCPUs (AMD EPYC)."]}}